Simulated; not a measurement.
{"formula": "Cd5OS4", "space_group": "I-4m2", "property": "point defect", "of": {"defect": "N on O's site"}, "method": {"name": "r²SCAN supercell at one k-point, searched from several starting structures in PBEsol, corrected for its size, and set against HSE06's band edges", "program": "VASP 6.6.1, with our DFT code for the band edges and the permittivity, and pydefect 0.10.1 for the correction", "known_error": "Twenty-four acceptors' levels were 0.26 eV from measured ones on average, and mostly too deep; formation energies were 0.5 eV off for Schottky and Frenkel pairs, nearly all in halides, and a like calculation of neutral oxygen vacancies was 0.8 eV off."}, "notes": ["Charges from +1 to −1 were calculated, in a supercell of 90 atoms whose images lie 12.3 Å apart. There, at one mean-value k-point, away from Γ, VASP relaxed eight defect structures with PBEsol, and then, with r²SCAN, the best at each charge that the defect held. A relaxation stops, often at its first step in the second functional, once it is predicted to gain under 4 meV more in the first or 8 meV in the second, and that gain is counted. One that runs out of steps may have up to 50 meV left. The size correction (after Kumagai and Oba) uses a static permittivity of 9.7 to 10.2 by axis.", "N₂ and O₂ are taken as no richer than at 1000 K and 1 bar, and all else is at 0 K.", "The remaining notes are on the crystal's structure and ground state.", "The gap of an oxide of Zn, Cd, In or tetravalent Sn in r²SCAN is often half the real one."], "caution": "Some of these results are doubtful; see the notes after them.", "structure": {"cell": {"a": 4.093, "c": 27.639}, "sites": [["Cd", "2a", 0, 0, 0], ["Cd", "4e", 0, 0, 0.2165], ["Cd", "4e", 0, 0, 0.3913], ["O", "2c", 0, 0.5, 0.25], ["S", "4f", 0, 0.5, 0.0543], ["S", "4f", 0, 0.5, 0.6627]], "relaxed_in": "r²SCAN", "starting_structure": "a calculated one, made by putting other elements into a structure from the Materials Project or the Crystallography Open Database and relaxing it with the learned potential PET-OMat"}, "values": {"host_band_gap_eV": 1.74, "stable_charges": [0, -1], "transition_levels": [{"charges": "0/-1", "above_valence_band_eV": 1.58, "below_conduction_band_eV": 0.16}], "formation_energy_with_fermi_level_at_valence_band_top_eV": {"+1": 3.56, "0": 2.69, "-1": 4.27}, "formation_energy_with_fermi_level_in_mid_gap_eV": 2.69, "growth_for_these_energies": {"favours_the_defect": "most", "chemical_potentials_from_elements_at_0_K_eV": {"N": -1.03, "O": -2.51}, "in_equilibrium_with": ["the phases into which the crystal would decompose, in its place", "elemental Cd", "N₂ gas at 1000 K and 1 bar", "solid CdO from the Materials Project"]}, "unpaired_electrons": {"0": 1, "-1": 0}, "capture_of_a_carrier": {"charge_before": -1, "captures": "hole", "zero_phonon_line_eV": 1.58, "relaxation_energy_eV": 0.45, "mean_phonon_energy_meV": 25, "huang_rhys_factor": 17.9, "classical_barrier_to_nonradiative_capture_eV": 0.72, "emission_peak_if_radiative_eV": 1.14, "emission_width_at_300_K_eV": 0.37}}, "ground_state": {"method": "r²SCAN", "program": "our DFT code", "energy_above_hull_meV_per_atom": 48, "magnetic_order": "none"}, "notes_on_the_results": {"notes": ["Aligned by the mean electrostatic potential, HSE06's valence-band top lies 0.40 eV below r²SCAN's, and its conduction-band bottom 0.18 eV above r²SCAN's, whose gap is 1.16 eV with the supercell's settings. Unless it is said below, a deep level stays put while those edges move, so its depth changes by that edge's shift.", "At a charge of −1, it has 4 Cd at 2.17 Å, where O had 4 Cd at 2.25 Å. At a charge of 0, with one unpaired electron and 83% of the atoms' spin on one N, it has 4 Cd at 2.26 Å, where O had 4 Cd at 2.25 Å.", "These energies put the crystal 48 meV per atom above its competing phases of other formulas, so it is taken as level with them, which narrows the chemical potentials' range or fixes them.", "At a charge of −1 the defect can capture a hole from the valence-band top, which frees 1.58 eV. The atoms then move, by 4.1 amu^½ Å in mass-weighted distance, and give 0.45 eV to phonons, so the emission peaks at 1.14 eV. Of that relaxation, 0.11 eV is the correction for the cell's size, mostly for the ions' polarisation beyond it. The motion and its forces are only those within the cell. By the forces that set off that motion, the phonons' mean energy is 25 meV, and so the Huang–Rhys factor is 18. That makes the band 0.25 eV wide at half its height in the cold, and 0.37 eV at 300 K. The two states' parabolas cross 0.72 eV up, which is the classical barrier to capture without light. Any error in HSE06's gap passes into these energies. Stiff modes rule the phonons' mean energy, so the Huang–Rhys factor is a lower bound. In our tests in GaN, this method's emission peaks were 0.15 to 0.9 eV too low.", "At a charge of +1, where it isn't stable, the last carriers may be the band's own, which only so small a cell holds near the defect. The level (0/−1) lies inside r²SCAN's own conduction band, and would leave the gap if it moved with that edge to HSE06's. Only the nearest neighbours are listed, so longer bonds may be left out."]}, "run_times": {"this_property": ["Our DFT code, r²SCAN single point (10 atoms, 49 k-points): 9 s on 4 vCPUs (AMD EPYC).", "Our DFT code, HSE06 single point with band energies (10 atoms, 81 k-points, bands at 1 k-point): 65 s on 16 vCPUs (AMD EPYC).", "Our DFT code, r²SCAN single point with band energies (10 atoms, 147 k-points, bands at 4 k-points): 14 s on 4 vCPUs (AMD EPYC).", "Our DFT code, r²SCAN DFPT Γ-point phonons, permittivity and Born charges with their ground state (10 atoms, 128 k-points, further k-points of its own for the field's response): 92 s on 16 vCPUs (AMD EPYC).", "pydefect, finite-size charge corrections, 9 runs: 2 to 3 s each on 4 vCPUs (AMD EPYC), summing to 24 s.", "Its runs, timed or not, include those on the perfect crystal, and any on an element, but not those behind its hull of competing phases."]}}